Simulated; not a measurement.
{"formula": "Zr4O5N2", "space_group": "I4cm", "property": "Seebeck coefficient against doping and temperature", "of": {"carriers": "electrons"}, "method": {"name": "Boltzmann equation at a constant relaxation time, on r²SCAN's bands with spin–orbit coupling", "program": "The DFT code and BoltzTraP2 26.3.1", "known_error": "In our only tests with gaps over 1 eV in r²SCAN, on three oxides and TiCoSb, whose gaps reach 2.2 eV, it fell short of all 14 measured coefficients, typically by a third."}, "notes": ["BoltzTraP2 interpolated the bands from 56 k-points that symmetry leaves distinct, and misses further points near the edges by about 1 meV.", "Each mass is that of one parabolic band with as many electrons and the same conductivity or Seebeck coefficient.", "The values without an axis are for grains of all orientations side by side.", "While one sign of carrier conducts, the coefficient depends on how the relaxation time changes with energy, and not on its length. The second set of values has scattering in proportion to the density of states, which in doped crystals missed measurements by more, nearly always falling short, and sometimes had the wrong sign.", "The highest power factor is sought among the dopings of 10¹⁷ to 10²¹ per cm³ that give the coefficient the carriers' own sign, and leave the Fermi level within 0.5 eV of the gap.", "Doping only moves the Fermi level in the static crystal's bands, which is crude at 10²¹ per cm³. Phonon drag and polarons are left out, and whether the crystal can be so doped or so heated isn't calculated.", "The remaining notes are on the crystal's structure and ground state.", "The gap in r²SCAN is typically 20 to 30% too narrow, by our tests."], "caution": "The crystal's structure or ground state is in some doubt; see the notes after the results.", "values": {"net_doping_per_cm3": [1e+18, 1e+19, 1e+20, 1e+21], "seebeck_coefficient_microvolt_per_K": {"300 K": [-472, -277, -108, -24], "600 K": [-563, -365, -179, -49], "900 K": [-616, -418, -226, -71]}, "seebeck_coefficient_with_scattering_by_density_of_states_microvolt_per_K": {"300 K": [-421, -229, -74, 3], "600 K": [-510, -314, -132, 3], "900 K": [-560, -363, -173, -10]}, "seebeck_coefficient_by_axis_microvolt_per_K": {"a": {"300 K": [-472, -277, -109, -24], "600 K": [-563, -366, -179, -48], "900 K": [-616, -418, -226, -70]}, "c": {"300 K": [-472, -277, -108, -25], "600 K": [-562, -365, -179, -50], "900 K": [-616, -418, -227, -74]}}, "conductivity_over_relaxation_time_1e18_per_ohm_m_s": {"300 K": [0.033, 0.32, 3.1, 24], "600 K": [0.031, 0.31, 3.0, 22], "900 K": [0.028, 0.28, 2.8, 20]}, "conductivity_over_relaxation_time_by_axis_1e18_per_ohm_m_s": {"a": {"300 K": [0.035, 0.35, 3.4, 26], "600 K": [0.034, 0.33, 3.3, 24], "900 K": [0.031, 0.31, 3.0, 21]}, "c": {"300 K": [0.027, 0.27, 2.6, 20], "600 K": [0.026, 0.26, 2.5, 19], "900 K": [0.024, 0.24, 2.3, 16]}}, "fermi_level_above_the_conduction_band_bottom_eV": {"300 K": [-0.08, -0.01, 0.08, 0.37], "600 K": [-0.21, -0.09, 0.06, 0.35], "900 K": [-0.37, -0.19, 0.01, 0.32]}, "conductivity_mass_in_electron_masses": {"300 K": [0.86, 0.87, 0.9, 1.2], "600 K": [0.91, 0.91, 0.94, 1.3], "900 K": [0.99, 0.99, 1.0, 1.4]}, "seebeck_mass_in_electron_masses": {"300 K": [0.85, 0.85, 0.85, 0.81], "600 K": [0.85, 0.86, 0.86, 0.82], "900 K": [0.86, 0.86, 0.86, 0.82]}, "highest_power_factor_over_relaxation_time_1e10_W_per_m_K2_s": {"300 K": 3.8, "600 K": 10, "900 K": 16}, "doping_at_that_power_factor_per_cm3": {"300 K": 7e+19, "600 K": 2e+20, "900 K": 3e+20}, "seebeck_coefficient_at_that_power_factor_microvolt_per_K": {"300 K": -132, "600 K": -141, "900 K": -157}, "gap_of_these_bands_eV": 2.76}, "structure": {"cell": {"a": 10.21, "c": 10.089}, "sites": [["Zr", "4a", 0, 0, 0], ["Zr", "4b", 0.5, 0, 0.0346], ["Zr", "8c", 0.229, 0.729, 0.0233], ["Zr", "16d", 0.0297, 0.2443, 0.2508], ["O", "8c", 0.122, 0.622, 0.1802], ["O", "16d", 0.1036, 0.137, 0.6262], ["O", "16d", 0.1169, 0.1495, 0.8808], ["N", "8c", 0.1105, 0.6105, 0.8914], ["N", "8c", 0.1365, 0.6365, 0.6127]], "relaxed_in": "r²SCAN", "starting_structure": "a calculated one from the Materials Project"}, "ground_state": {"method": "r²SCAN", "program": "dft", "energy_above_hull_meV_per_atom": 1, "magnetic_order": "none"}, "notes_on_the_results": {"notes": ["The bands have a gap of 2.76 eV, against a gap of 2.76 eV without spin–orbit coupling.", "Within 0.3 eV of their bottom, the conduction bands have minima at Γ (one valley).", "The remaining notes are on the crystal's structure and ground state.", "Learned potentials relaxed some other structures of this formula and put them higher, and DFT didn't calculate them, so one may still be lower."]}, "run_times": {"this_property": ["r²SCAN+SOC single point with band energies, 3 runs (44 atoms, 3×3×3 k-mesh): from 55 s (bands at 3 k-points) to 1.9 min (bands at 13 k-points) on 16 vCPUs, summing to 4.6 min.", "BoltzTraP2, band interpolation and Boltzmann transport (44 atoms, 52 bands, 56 irreducible k-points): 12 s on 4 vCPUs (AMD EPYC).", "BoltzTraP2, band interpolation and search for valleys (44 atoms, 52 bands, 56 irreducible k-points): 3 s on 4 vCPUs (AMD EPYC).", "Together these used 74 vCPU-minutes."]}}